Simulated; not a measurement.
{"formula": "MgCdGe2P4", "space_group": "I-4", "property": "effective masses", "method": {"name": "r²SCAN without spin–orbit coupling or phonons, as the bare bands' conductivity masses, averaged over each edge's carriers at 300 K", "program": "The DFT code and BoltzTraP2 26.3.1", "known_error": "In our tests against HSE06 with spin–orbit coupling, r²SCAN's mean masses were 8% off for the electrons of 12 semiconductors and 13% off for the holes of nine, which were mostly too light."}, "notes": ["A carrier's mass is the harmonic mean over directions.", "The distance to the next band is the least at one k-point, among the states within 0.1 eV of the edge.", "Coordinates of k are in the reciprocal axes of the conventional cell.", "The remaining notes are on the crystal's structure and ground state.", "The gap in r²SCAN is typically 20 to 30% too narrow, by our tests."], "caution": "Some of these results are doubtful; see the notes after them.", "values": {"electron_mass_mₑ": 0.39, "electron_masses_by_direction_mₑ": {"in the ab plane": 0.4, "along c": 0.36}, "electron_density_of_states_mass_mₑ": 1.4, "effective_density_of_conduction_states_at_300_K_per_cm3": 4.2e+19, "conduction_bottom_at": "near k = (0.15, 0, 1)", "distance_to_the_next_conduction_band_eV": 0.0, "hole_mass_mₑ": 0.5, "hole_masses_by_direction_mₑ": {"in the ab plane": 0.58, "along c": 0.39}, "hole_density_of_states_mass_mₑ": 0.53, "effective_density_of_valence_states_at_300_K_per_cm3": 9.7e+18, "valence_top_at": "Γ", "distance_to_the_next_valence_band_eV": 0.11}, "structure": {"cell": {"a": 5.759, "c": 10.725}, "sites": [["Mg", "2a", 0, 0, 0], ["Cd", "2c", 0, 0.5, 0.25], ["Ge", "2b", 0, 0, 0.5], ["Ge", "2d", 0, 0.5, 0.75], ["P", "8g", 0.218, 0.253, 0.6233]], "relaxed_in": "r²SCAN", "starting_structure": "a calculated one from the Open Quantum Materials Database"}, "ground_state": {"method": "r²SCAN", "program": "dft", "energy_above_hull_meV_per_atom": 0, "magnetic_order": "none"}, "notes_on_the_results": {"notes": ["HSE06 puts the conduction bottom at Γ, so the electrons' masses may differ from these."]}, "run_times": {"this_property": ["r²SCAN single point with band energies, 2 runs (8 atoms, 4×4×4 k-mesh): 9 s (bands at 1 k-point) and 15 s (bands at 48 k-points) on 4 vCPUs (AMD EPYC).", "r²SCAN single point with band energies, 5 runs (8 atoms, 4×4×4 k-mesh): from 7 s (bands at 261 k-points) to 10 s (bands at 320 k-points) on 16 vCPUs (AMD EPYC), summing to 43 s.", "BoltzTraP2, band interpolation and Boltzmann transport (8 atoms, 7 bands, 797 irreducible k-points): 33 s on 4 vCPUs (AMD EPYC).", "Together these used 15 vCPU-minutes."]}}